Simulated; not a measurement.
{"formula": "RbNpTeSe", "space_group": "R3m", "property": "orbital make-up of the electronic states", "method": {"name": "r²SCAN+rVV10, with Löwdin's projections of the states", "program": "our DFT code", "known_error": "In our tests on 61 crystals, our DFT code and VASP agreed within 0.05 eV on a centre and 1 point on a share nine times in ten, but another choice of orbitals often changes a share by 10 to 60% of itself, and typically moves a centre by 0.1 eV, or by 0.3 for an early metal's d and 0.7 for a metal's p."}, "notes": ["Our DFT code projects the states on free atoms' orbitals, made orthogonal by Löwdin's method, and our own script averages over energy, so counts and shares are approximate.", "A shell's centre is the mean energy of the middle 80% of its filled states, over all its element's atoms, and its marks are the means around their 10% and 90% points. Its count includes its share of the bonds, so a formally empty shell has one too.", "Energies are from the valence-band top, and states are counted down to −12 eV, or −17 for Rb 4p, Np 6d, Te 5s, Te 5p and Se 4p. A shell may have gaps between its marks, so its centre is a mean and needn't be a level. Weight in a distant band can pull a mark far out, and the centre too.", "In reality the 5f states of Np are much changed by spin–orbit coupling and by correlation, which are left out, so their figures are only a rough guide.", "The shares of the highest filled and the lowest empty state are means over any states that are degenerate with them. Those within 0.3 eV can differ, since a flatter band nearby can outweigh that state.", "The rest of the states lies in shells that aren't named, such as most elements' outer s, or in no orbital, as between the atoms. Most metals' empty p shells aren't projected on, so their neighbours' counts and shares take in part of that weight.", "The d shell of Np is wide enough to take in part of the neighbours' states, so its weight in the filled states can be too high.", "These states are calculated without spin–orbit coupling, which would split Rb 4p, Se 4p and Te 5p.", "The remaining notes are on the crystal's structure and ground state.", "A partly filled 5f shell has several states in r²SCAN, and a calculation can end in one that is up to 0.1 eV per atom above the lowest, with another gap and another ranking of the magnetic orders.", "The ground state's moments on neptunium are the spins alone, without the orbital moments that spin–orbit coupling brings. The real moments on neptunium, and their order, may be quite different, or they may vanish.", "r²SCAN puts the filled 5f levels of neptunium too high and the empty ones too low, so the real gap may be much wider than r²SCAN's.", "With spin–orbit coupling a gap in r²SCAN+rVV10 is usually too narrow, so it needn't be nearer the real one than the gap without.", "r²SCAN+rVV10 can choose the wrong magnetic order, or give one to a crystal that really has none."], "caution": "The crystal's structure or ground state is in some doubt; see the notes after the results.", "values": {"filled_shells": {"Rb 4p": {"electrons_per_atom": 6.0, "centre_eV": -11.95, "lower_mark_eV": -12.2, "upper_mark_eV": -11.8}, "Np 6d": {"electrons_per_atom": 1.9, "centre_eV": null, "lower_mark_eV": null, "upper_mark_eV": -1.6}, "Np 5f": {"electrons_per_atom": 4.2, "centre_eV": -0.74, "lower_mark_eV": -1.8, "upper_mark_eV": -0.4}, "Te 5s": {"electrons_per_atom": 1.7, "centre_eV": -10.59, "lower_mark_eV": -11.1, "upper_mark_eV": -10.2}, "Te 5p": {"electrons_per_atom": 4.7, "centre_eV": -2.21, "lower_mark_eV": -3.4, "upper_mark_eV": -1.4}, "Se 4p": {"electrons_per_atom": 4.8, "centre_eV": -2.95, "lower_mark_eV": -3.8, "upper_mark_eV": -1.9}}, "shares_within_0.3_eV_of_the_valence_band_top_percent": {"Np 5f": 69, "Te 5p": 17, "Se 4p": 8, "Np 6d": 4, "the rest": 1}, "shares_within_0.3_eV_of_the_conduction_band_bottom_percent": {"Np 6d": 43, "Np 5f": 42, "Se 4p": 3, "Te 5p": 2, "the rest": 10}, "shares_of_the_highest_filled_state_percent": {"Np 5f": 65, "Te 5p": 22, "Se 4p": 10, "Np 6d": 3, "the rest": 1}, "shares_of_the_lowest_empty_state_percent": {"Np 6d": 74, "Se 4p": 5, "Te 5p": 2, "Np 5f": 2, "the rest": 16}}, "structure": {"cell": {"a": 4.443, "c": 24.89}, "sites": [["Rb", "3a", 0, 0, 0], ["Np", "3a", 0, 0, 0.1782], ["Te", "3a", 0, 0, 0.7706], ["Se", "3a", 0, 0, 0.5726]], "relaxed_in": "r²SCAN+rVV10", "starting_structure": "a calculated one from the Alexandria database"}, "ground_state": {"method": "r²SCAN+rVV10", "program": "our DFT code", "energy_above_hull_meV_per_atom": 28, "magnetic_order": "antiferromagnetic"}, "notes_on_the_results": {"notes": ["Part of Np 6d lies far down, among the s bands, which pull its lower mark down to −11.6 eV, and can pull its centre too, which comes out at −3.68 eV, so neither is given as a value.", "The highest energy at which Rb 4p holds most of the states is −11.74 eV, and the next band begins 0.95 eV above that.", "The remaining notes are on the crystal's structure and ground state.", "In its magnetic order, a distortion shifts atoms by up to 0.01 Å, which is averaged out in the structure that is given."]}, "run_times": {"this_property": ["Our DFT code, r²SCAN+rVV10 single point with density of states (16 atoms, 108 k-points, 676-point k-mesh for the density of states, spin-polarised): 64 min on 16 vCPUs (Intel Xeon)."]}}